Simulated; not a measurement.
{"formula": "TaNbFe2", "space_group": "Fm-3m", "property": "plasma frequency and Fermi velocity", "method": {"name": "r²SCAN", "program": "The DFT code and BoltzTraP2 26.3.1", "known_error": "In our tests on 28 metals, its plasma frequencies missed the measured ones by 13% in the median and were mostly too high, most of all in the magnets Fe and FeSn, at 1.7 and 2.6 times the measured."}, "notes": ["BoltzTraP2 interpolated the bands from 1903 irreducible k-points. The sums over the Fermi surface are at 300 K, without spin–orbit coupling. The plasma frequency is Drude's, unscreened. All electrons are taken to have one mean free path λ, which isn't calculated. Correlations that make electrons heavier are left out.", "These are the figures of the magnetic order that is given, and can change much with that order.", "The remaining notes are on the crystal's structure and ground state.", "r²SCAN puts the magnetic metals Cr, Fe and Co too low in energy beside many of their compounds, so one that has been made can seem unstable, most of all where that element is among its competing phases.", "r²SCAN can give a metal moments that are too large, or that the real one lacks, and can choose the wrong order."], "values": {"plasma_frequency_eV": 5.2, "rms_fermi_velocity_1e5_m_per_s": 4.67, "resistivity_times_mean_free_path_1e-16_ohm_m2": 8.92, "spin_polarisation_of_current_percent": 58}, "structure": {"cell": {"a": 6.139}, "sites": [["Ta", "4a", 0, 0, 0], ["Nb", "4b", 0.5, 0.5, 0.5], ["Fe", "8c", 0.25, 0.25, 0.25]], "relaxed_in": "r²SCAN", "starting_structure": "a calculated one from the Alexandria database"}, "ground_state": {"method": "r²SCAN", "program": "dft", "energy_above_hull_meV_per_atom": 73, "magnetic_order": "ferromagnetic"}, "notes_on_the_results": {"notes": ["The mean plasma frequency is 4.62 eV for the majority spin and 2.39 eV for the minority spin, which add in squares. In these sums the two spins have 0.56 and 0.12 states per eV and atom, with root-mean-square velocities of 4.58 and 5.05 × 10⁵ m/s. With one relaxation time, the current's spin polarisation is 58%, in favour of the majority spin."]}, "run_times": {"this_property": ["r²SCAN single point with band energies, 3 runs (4 atoms, 16×16×16 k-mesh, spin-polarised): from 12 s (bands at 56 k-points) to 18 s (bands at 286 k-points) on 4 vCPUs (AMD EPYC), summing to 42 s.", "r²SCAN single point with band energies, 7 runs (4 atoms, 16×16×16 k-mesh, spin-polarised): from 9 s (bands at 320 k-points) to 18 s (bands at 952 k-points) on 16 vCPUs, summing to 82 s.", "BoltzTraP2, band interpolation and Boltzmann transport, 5 runs (4 atoms, 8 bands): from 10 s (56 irreducible k-points) to 59 s (1,903 irreducible k-points) on 4 vCPUs, summing to 1.8 min.", "Together these used 32 vCPU-minutes."]}}